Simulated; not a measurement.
{"formula": "K3GeSe3", "space_group": "C2/m", "property": "band gap under pressure", "method": {"name": "r²SCAN+rVV10, from cells of slightly less and more volume with the shape and atoms relaxed, at 0 K", "program": "dft", "known_error": "In our tests of r²SCAN on nine mostly stiff crystals without moments, the gap's dE/d ln V was on average 1.0 eV from the measured one and its dE/dP 7 meV per GPa, though a soft crystal's error per GPa can be many times that."}, "notes": ["The remaining notes are on the crystal's structure and ground state.", "The gap in r²SCAN+rVV10 is typically 20 to 30% too narrow, by our tests."], "caution": "Some of these results are doubtful; see the notes after them.", "values": {"gap_slope_with_pressure_meV_per_GPa": 30.2, "gap_slope_with_log_volume_eV": -0.63, "least_direct_gap_slope_with_log_volume_eV": -0.81, "hydrostatic_bulk_modulus_GPa": 21.0}, "structure": {"cell": {"a": 9.008, "b": 12.758, "c": 8.384, "beta": 116.49}, "sites": [["K", "4e", 0.25, 0.25, 0], ["K", "4h", 0, 0.1617, 0.5], ["K", "4i", 0.2887, 0, 0.3189], ["Ge", "4i", 0.3835, 0, 0.8483], ["Se", "4i", 0.1286, 0, 0.8673], ["Se", "8j", 0.0986, 0.3484, 0.3032]], "relaxed_in": "r²SCAN+rVV10", "starting_structure": "a calculated one from the Materials Project"}, "ground_state": {"method": "r²SCAN+rVV10", "program": "dft", "energy_above_hull_meV_per_atom": 0, "band_gap_eV": 2.31, "magnetic_order": "none"}, "notes_on_the_results": {"notes": ["With 2% less and more volume (steps of 0.02 in ln V), and the shape and atoms relaxed, the pressure changes by +0.44 and −0.40 GPa, which is a bulk modulus of 21.0 GPa. Each 1% of volume changes a by 0.31%, b by 0.41% and c by 0.35%, and the angles too.", "The r²SCAN+rVV10 gap changes by +13 meV when squeezed and by −12 meV when stretched, so dE/d ln V is −0.63 eV and dE/dP is 30.2 meV per GPa.", "The least direct gap changes by +16 meV when squeezed and by −16 meV when stretched, so its dE/d ln V is −0.81 eV and its dE/dP is 38.8 meV per GPa.", "A slope of under 1 eV in the volume is within the method's error, so even its sign is unsure.", "The remaining notes are on the crystal's structure and ground state.", "Learned potentials relaxed some other structures of this formula and put them higher, and DFT didn't calculate them, so one may still be lower."]}, "run_times": {"this_property": ["r²SCAN+rVV10 relaxation in a fixed cell, 7 runs (14 atoms, 84 k-points): from 15 s (3 steps) to 26 s (5 steps) on 16 vCPUs (AMD EPYC), summing to 2.5 min.", "r²SCAN+rVV10 single point with band energies, 3 runs (14 atoms, 3×3×3 k-mesh): from 11 s (bands at 37 k-points) to 13 s (bands at 48 k-points) on 16 vCPUs (AMD EPYC), summing to 35 s.", "Together these used 50 vCPU-minutes."]}}